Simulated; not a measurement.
{"formula": "VW2B4", "space_group": "Immm", "property": "plasma frequency and Fermi velocity", "method": {"name": "r²SCAN", "program": "The DFT code and BoltzTraP2 26.3.1", "known_error": "In our tests on 28 metals, its plasma frequencies missed the measured ones by 13% in the median and were mostly too high, most of all in the magnets Fe and FeSn, at 1.7 and 2.6 times the measured."}, "notes": ["BoltzTraP2 interpolated the bands from 3474 irreducible k-points. The sums over the Fermi surface are at 300 K, without spin–orbit coupling, averaged over magnetic domains. The plasma frequency is Drude's, unscreened. All electrons are taken to have one mean free path λ, which isn't calculated. Correlations that make electrons heavier are left out.", "These are the figures of the magnetic order that is given, and can change much with that order."], "caution": "The crystal's structure or ground state is in some doubt; see the notes after the results.", "values": {"plasma_frequency_eV": 4.73, "rms_fermi_velocity_1e5_m_per_s": 5.07, "resistivity_times_mean_free_path_1e-16_ohm_m2": 12.1, "lowest_plasma_frequency_eV": 4.14, "highest_plasma_frequency_eV": 5.15, "resistivity_times_mean_free_path_along_best_axis_1e-16_ohm_m2": 10.6, "resistivity_times_mean_free_path_along_worst_axis_1e-16_ohm_m2": 15.1}, "structure": {"cell": {"a": 3.049, "b": 3.118, "c": 13.687}, "sites": [["V", "2a", 0, 0, 0], ["W", "4j", 0.5, 0, 0.1851], ["B", "4i", 0, 0, 0.4373], ["B", "4j", 0.5, 0, 0.369]], "relaxed_in": "r²SCAN", "starting_structure": "a calculated one, made by putting other elements into a structure from the Materials Project or the Crystallography Open Database and relaxing it with the learned potential PET-OMat"}, "ground_state": {"method": "r²SCAN", "program": "dft", "energy_above_hull_meV_per_atom": 32, "magnetic_order": "antiferromagnetic"}, "notes_on_the_results": {"notes": ["The plasma frequency is 5.15 eV along b, 4.83 along c and 4.14 along a, with a root mean square of 4.73. On their own k-mesh, these sums have 0.31 states per eV and atom at the Fermi level.", "The resistivity times λ is 10.6 × 10⁻¹⁶ Ω m² along b, 11.5 along c and 15.1 along a, with a harmonic mean of 12.1.", "The remaining notes are on the crystal's structure and ground state.", "Only some starts reach its moments, and DFT often gives such a metal moments that the real one lacks, so this one's may not be real."]}, "run_times": {"this_property": ["r²SCAN single point with band energies, 12 runs (14 atoms, 800 k-points, spin-polarised): from 28 s (bands at 320 k-points) to 54 s (bands at 695 k-points) on 16 vCPUs (AMD EPYC), summing to 8.2 min.", "BoltzTraP2, band interpolation and Boltzmann transport, 3 runs (14 atoms): from 8 s (14 bands, 183 irreducible k-points) to 16 s (16 bands, 1,241 irreducible k-points) on 4 vCPUs, summing to 34 s.", "BoltzTraP2, band interpolation and Boltzmann transport (14 atoms, 16 bands, 3,474 irreducible k-points): 39 s on 32 vCPUs (Intel Xeon).", "Together these used 2.6 vCPU-hours."]}}